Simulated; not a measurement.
{"formula": "NaLi2AsS4", "space_group": "Pmn2_1", "property": "spin–orbit splittings at the band edges", "method": {"name": "r²SCAN with spin–orbit coupling", "program": "dft", "known_error": "In our tests on 11 semiconductors with no atom heavier than tellurium, r²SCAN's split-off energies were typically 5% under the measured ones (in Carrier and Wei, arXiv:cond-mat/0403409), while its gaps are usually too narrow, and its spin splittings have had only one test against measurement (Sakano et al., arXiv:1205.3005)."}, "notes": ["The bands, and so the gap, were made self-consistent with spin–orbit coupling, with no atom moved.", "Coordinates of k are in the reciprocal axes of the conventional cell.", "The remaining notes are on the crystal's structure and ground state.", "The gap in r²SCAN is typically 20 to 30% too narrow, by our tests."], "structure": {"cell": {"a": 8.852, "b": 6.31, "c": 6.243}, "sites": [["Na", "2a", 0, 0.1962, 0], ["Li", "4b", 0.2484, 0.3036, 0.4854], ["As", "2a", 0, 0.8098, 0.4693], ["S", "2a", 0, 0.1478, 0.5401], ["S", "2a", 0, 0.7601, 0.1236], ["S", "4b", 0.2027, 0.6684, 0.6006]], "relaxed_in": "r²SCAN", "starting_structure": "a calculated one from the Open Quantum Materials Database"}, "values": {"r²SCAN_gap_without_the_coupling_eV": 2.55, "r²SCAN_gap_with_the_coupling_eV": 2.55, "valence_top_at": "zone-boundary point k = (0, 0.5, 0)", "conduction_bottom_at": "near k = (0, 0.5, 0.33)", "valence_spin_splitting_meV": 0, "valence_spin_splitting_coefficient_α_eV_Å": "under 0.05", "conduction_spin_splitting_meV": 0}, "ground_state": {"method": "r²SCAN", "program": "dft", "energy_above_hull_meV_per_atom": 11, "magnetic_order": "none"}, "notes_on_the_results": {"notes": ["Without the coupling, neither edge is a threefold level that lies clear of the other bands, so no split-off energy is given.", "Spins at the valence edge: the band's two branches lie within 1 meV of each other. Near the zone-boundary point k = (0, 0.5, 0) they have no splitting that is linear in k, or one with a coefficient under 0.05 eV Å. The fit gives about 0.030, which is too small to be resolved here.", "Spins at the conduction edge: the band's two branches lie within 1 meV of each other. The edge lies 0.168 Å⁻¹ from the zone-boundary point k = (0, 0.5, 0.5), where time reversal makes them meet, and 80 meV lower than the band there. That is more than the splitting, so the edge has been moved by something else, and no linear coefficient describes it.", "The remaining notes are on the crystal's structure and ground state.", "The crystal lies 11 meV per atom above another structure of this formula, one from Alexandria in space group I-42m."]}, "run_times": {"this_property": ["r²SCAN+SOC single point with band energies (16 atoms, 36 k-points, with a search for the band edges over many further k-points): 62 s on 16 vCPUs (Intel Xeon)."]}}